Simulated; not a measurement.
{"formula": "EuHg3", "space_group": "P6_3/mmc", "property": "Bader charges", "method": {"name": "r²SCAN, with Bader's analysis of the density", "program": "our DFT code", "known_error": "In our tests on over 100 crystals, our DFT code's and VASP's mean charges of an element differed by 0.01 e in the median, and by about 0.3 e at most, in perchlorates, where our DFT code's match a calculation with all the electrons."}, "notes": ["A Bader charge is not an oxidation state: in a salt it's usually smaller, and in an alloy it also counts how the atoms share the space.", "Our own script averages the atoms' charges, and gives any maximum of the density on a bond between two like atoms of a non-metal or metalloid to those atoms.", "Electrons between the atoms, as in an electride, count as an atom's unless the density has a maximum there.", "The values leave out spin–orbit coupling.", "The remaining notes are on the crystal's structure and ground state.", "r²SCAN puts Eu's filled 4f levels too high, which narrows the gap of a compound of divalent Eu or closes it, and its volume can be 5% too small.", "r²SCAN can choose the wrong magnetic order in a metal."], "structure": {"cell": {"a": 6.841, "c": 5.122}, "sites": [["Eu", "2c", "1/3", "2/3", 0.25], ["Hg", "6h", 0.8407, 0.6814, 0.25]], "relaxed_in": "r²SCAN", "starting_structure": "a calculated one from the Materials Project"}, "values": {"mean_charges_e": {"Eu": 1.37, "Hg": -0.46}, "mean_basin_volumes_Å3": {"Eu": 20.6, "Hg": 27.8}}, "ground_state": {"method": "r²SCAN", "program": "our DFT code", "energy_above_hull_meV_per_atom": 0, "magnetic_order": "antiferromagnetic"}, "run_times": {"this_property": ["Our DFT code, r²SCAN single point with Bader charges (8 atoms, 640 k-points, spin-polarised): 2.9 min on 4 vCPUs (AMD EPYC)."]}}